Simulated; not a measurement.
{"formula": "Ca6MgNi", "space_group": "R-3m", "property": "plasma frequency and Fermi velocity", "method": {"name": "r²SCAN", "program": "The DFT code and BoltzTraP2 26.3.1", "known_error": "In our tests on 28 metals, its plasma frequencies missed the measured ones by 13% in the median and were mostly too high, most of all in the magnets Fe and FeSn, at 1.7 and 2.6 times the measured."}, "notes": ["BoltzTraP2 interpolated the bands from 670 irreducible k-points. The sums over the Fermi surface are at 300 K, without spin–orbit coupling. The plasma frequency is Drude's, unscreened. All electrons are taken to have one mean free path λ, which isn't calculated. Correlations that make electrons heavier are left out."], "values": {"plasma_frequency_eV": 3.0, "rms_fermi_velocity_1e5_m_per_s": 4.53, "resistivity_times_mean_free_path_1e-16_ohm_m2": 26.3, "lowest_plasma_frequency_eV": 2.87, "highest_plasma_frequency_eV": 3.26, "resistivity_times_mean_free_path_along_best_axis_1e-16_ohm_m2": 23.0, "resistivity_times_mean_free_path_along_worst_axis_1e-16_ohm_m2": 28.3}, "structure": {"cell": {"a": 10.354, "c": 9.501}, "sites": [["Ca", "18h", 0.1221, 0.8779, 0.6628], ["Mg", "3a", 0, 0, 0], ["Ni", "3b", 0, 0, 0.5]], "relaxed_in": "r²SCAN", "starting_structure": "a calculated one from the Alexandria database"}, "ground_state": {"method": "r²SCAN", "program": "dft", "energy_above_hull_meV_per_atom": 106, "magnetic_order": "none"}, "notes_on_the_results": {"notes": ["The plasma frequency is 2.87 eV in the ab plane and 3.26 along c, with a root mean square of 3.00. On their own k-mesh, these sums have 0.62 states per eV and atom at the Fermi level.", "The resistivity times λ is 28.3 × 10⁻¹⁶ Ω m² in the ab plane and 23.0 along c, with a harmonic mean of 26.3."]}, "run_times": {"this_property": ["r²SCAN single point with band energies (8 atoms, 160 k-points, bands at 40 k-points): 19 s on 4 vCPUs (Intel Xeon).", "r²SCAN single point with band energies, 6 runs (8 atoms, 160 k-points): from 11 s to 43 s (both of those: bands at 320 k-points) on 16 vCPUs, summing to 2.2 min.", "BoltzTraP2, band interpolation and Boltzmann transport, 4 runs (8 atoms, 5 bands): from 2 s (40 irreducible k-points) to 4 s (670 irreducible k-points) on 4 vCPUs (Intel Xeon), summing to 12 s.", "Together these used 37 vCPU-minutes."]}}